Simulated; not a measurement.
{"fragment": "CH2C(CH)NH", "formula": "C3H4N", "face": "θ-CuAl₂(101)", "about": "Part of a network of reactions for the thermal atomic layer deposition of CuAl2 on itself. The slab was cut from the crystal at rev-vdW-DF2's lattice (a = 6.044, c = 4.870 Å), and is 6.3 Å thick, with its lowest 42% of atoms held and Al and Cu outermost. In rev-vdW-DF2 its surface energy is 20% above that of the lowest face that was tried, (001), at chemical potentials midway between those of the film's equilibria with its two neighbouring solids. In rev-vdW-DF2's tests of this slab with Cl, CO and an adatom, a finer k-mesh than the energies' moved an energy of adsorption by up to 0.03 eV (2.5%), a wider cell (where the site was the same) by 0.01 eV (1.1%), and more held layers by 0.11 eV (10.4%), where the percentages are of those energies' mean size. By rev-vdW-DF2's static energies this ending would take up more Al even at the film's Al-poor limit, so a lone fragment here binds to a face that would probably be partly covered. The film is taken to be this form of the crystal, though it may grow in another, or be amorphous.", "method": "Plane-wave PAW DFT. rev-vdW-DF2 made the structures and vibrations, from starts that learned potentials proposed, and r²SCAN+rVV10, optB88-vdW and RPBE are single points on those structures. optB88-vdW is close kin to rev-vdW-DF2, so their agreement shows little, and RPBE has no dispersion, so it binds large fragments too weakly. A star marks what is adsorbed. Each fragment is alone in its cell on a clean face, where a film that grows is crowded and rough. Energies are electronic, with no zero-point energy unless they say so. The slab is Al48Cu24, with its lowest 30 atoms held, in a cell of 1.41 nm² by 22.5 Å, with a dipole correction. Its k-mesh is 2×2 shifted for structures and 3×3 shifted for energies, which are extrapolated from a Gaussian smearing of 0.2 eV. Each energy had a search for lower electronic states. rev-vdW-DF2's also tested for a magnet, and the other methods have spin only where it found one. Free molecules and solids were relaxed in rev-vdW-DF2 too, in cells and meshes of their own, and each method has one cutoff for them and the slab. Atoms count as bonded within 1.22 times the sum of their covalent radii plus 0.1 Å, and hollows of different stacking aren't told apart. Wavenumbers are with the slab held still, so by the reduced mass the stretch of a bond to one of its atoms is too low, by up to about half where that atom is much the lighter.", "search": "The learned potential PET-MAD relaxed 112 starts, which were made by docking it at random sites. It then tried 64 changes to the lowest. Another learned potential relaxed 144 more starts. DFT relaxed 5 of the proposed structures.", "known_errors": ["Against 9 binding energies of H, O and small molecules on Ru, Rh and Ir, derived from measurements, the mean absolute error was 0.33 eV (29% of the mean size) in rev-vdW-DF2, 0.49 (43%) in r²SCAN+rVV10, 0.33 (29%) in optB88-vdW and 0.29 (25%) in RPBE. In rev-vdW-DF2, all of them were too strong. RPBE's error is mostly that of NH₃ and two alkanes, which it binds too weakly or not at all. In rev-vdW-DF2, 7 differences between them of over 0.2 eV (0.61 on average) were 25% off, and 100% had the right sign. So rev-vdW-DF2 missed our pass mark (0.2 eV and 25%, with differences under 50% off and 85% right in sign). Trends between faces are barely tested. No measured case had a halogen, a precursor or a large ligand, or was on Mo or a compound.", "A random 75 early fragments were searched again, about three times as hard and from another seed. In rev-vdW-DF2 that found a state over 0.1 eV lower (3% of a mean formation energy) in 6 of them, by at most 0.8 eV. The larger ones among them had had about 50 to 65 starts on PET-MAD, where later ones have 112."], "first_starts_that_became_something_else_on_PET-MAD": {"cyclo[C(NH)CH2CH]*": 2, "CH2CHCNH*": 1, "cyclo[C(CH2)CHNH]*": 1}, "formation_energy_eV": {"reaction": "3 CH4(g) + NH3(g) → CH2C(CH)NH* + 5.5 H2(g)", "rev-vdW-DF2": 3.35, "r²SCAN+rVV10": 3.67, "optB88-vdW": 3.25, "RPBE": 4.68, "range": "1.43 eV, 38% of their mean size (0.42 eV without RPBE)", "signs": "agree"}, "in_rev-vdW-DF2": {"bonded": "C to 1 Al and 1 Cu; C to 1 Al; N to 1 Al", "bonds_to_the_slab_Å": {"C1–Cu(s)": [2.02], "C1–Al(s)": [2.05], "C4–Al(s)": [2.15], "N7–Al(s)": [1.88]}, "own_bonds_Å": {"C1–H2": 1.1, "C1–C3": 1.44, "C3–C4": 1.46, "C4–H5": 1.1, "C4–H6": 1.1, "C3–N7": 1.35, "N7–H8": 1.02}, "bader_charge_e": -1.84, "bader_charges_e": {"C1": -0.78, "H2": 0.01, "C3": 0.46, "C4": -0.51, "H5": 0.01, "H6": 0.03, "N7": -1.42, "H8": 0.35}, "work_function_eV": {"clean": 4.6, "with_it": 4.39}, "d_band_centre_of_the_bonded_atoms_when_clean_eV": -3.3, "largest_move_of_a_slab_atom_Å": 0.45, "poses_and_their_eV_above_it_on_the_structures_mesh": [["C to 1 Al and 1 Cu; C to 1 Al; N to 1 Al", 0.0], ["C to 1 Al and 1 Cu; C to 1 Al; N to 1 Al", 0.06], ["C to 1 Al and 1 Cu; C to 1 Cu; C to 1 Al; N to 1 Al", 0.14]], "structure_Å": "C1 0.00 0.00 1.06; H2 -0.27 0.92 1.61; C3 1.18 -0.64 1.57; C4 2.30 0.15 2.09; H5 3.04 -0.42 2.67; H6 1.99 1.06 2.62; N7 1.34 -1.95 1.33; H8 2.26 -2.33 1.60; Al(s) 0.63 0.75 -0.74; Cu(s) -1.35 -0.87 -0.16; Al(s) 3.13 0.94 0.28; Al(s) 0.33 -2.73 -0.05"}, "run_times": ["a search for a fragment's poses with the learned potential PET-MAD (80 atoms): 499 s on 16 vCPUs (AMD EPYC).", "relaxations with a learned potential, and not DFT (80 atoms): 28 s on one shared H100.", "rev-vdW-DF2 relaxation of a slab, 6 runs (72 to 80 atoms): 48 to 275 s each on 16 vCPUs (AMD EPYC, Intel Xeon).", "rev-vdW-DF2 single point on a slab, with a search for lower electronic states, 3 runs (72 to 80 atoms): 18 to 276 s each on 16 vCPUs (AMD EPYC, Intel Xeon).", "r²SCAN+rVV10 single point on a slab, with a search for lower electronic states, 2 runs (72 to 80 atoms): 139 to 152 s each on 16 vCPUs (AMD EPYC, Intel Xeon).", "optB88-vdW single point on a slab, with a search for lower electronic states, 2 runs (72 to 80 atoms): 28 to 63 s each on 16 vCPUs (AMD EPYC, Intel Xeon).", "RPBE single point on a slab, with a search for lower electronic states, 2 runs (72 to 80 atoms): 21 to 74 s each on 16 vCPUs (AMD EPYC, Intel Xeon).", "rev-vdW-DF2 force constants of an adsorbate by finite differences in the DFT code, 2 runs (80 atoms): 378 to 784 s each on 16 vCPUs (Intel Xeon)."]}